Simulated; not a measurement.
{"formula": "UH12C8O6", "space_group": "P-1", "property": "surface energy and band edges", "of": {"face": "(0 1 1)", "termination": "H, with C at 0.09 Å and 2 H at 0.36 Å beneath it as cut"}, "method": {"name": "r²SCAN+rVV10 on a slab, with HSE06 for the band edges that are marked so", "program": "dft", "known_error": "In our tests on ten faces, ionisation energies were on average 0.4 eV off in HSE06 and 0.8 in r²SCAN, and up to 1.1 and 1.7 too low (MgO), and seven faces' affinities 0.3 and 0.4 eV off on average, and up to 0.9 and 1.2; the surface energy is untested."}, "notes": ["The band edges given are the crystal's own.", "Broken C–C bonds may be left dangling, and a face that rebonds can have a far lower energy and other band edges.", "The surface stress is rough: in our test on one face of a metal, it went from 0.8 to 1.9 N/m with the mesh and the thickness.", "Layers, chains or molecules can stay where the learned potential left them, with forces under the limit, so the outer atoms' moves are unsure.", "The cut breaks 4.2 H–C (1.10 Å) and 2.1 C–C (1.52 Å) bonds per nm², for the two new faces together.", "The slab is bare and stoichiometric. A learned potential (PET-OMat) chose its cut and starting positions, from which r²SCAN+rVV10 relaxed it, with its middle held. A reconstruction may have been missed.", "The remaining notes are on the crystal's structure and ground state.", "The gap in r²SCAN+rVV10 is typically 20 to 30% too narrow, by our tests.", "With spin–orbit coupling a gap in r²SCAN+rVV10 is usually too narrow, so it needn't be nearer the real one than the gap without."], "caution": "Some of these results are doubtful; see the notes after them.", "structure": {"cell": {"a": 4.365, "b": 5.372, "c": 10.487, "alpha": 80.05, "beta": 80.95, "gamma": 85.37}, "sites": [["U", "1a", 0, 0, 0], ["H", "2i", 0.1954, 0.7815, 0.6845], ["H", "2i", 0.2144, 0.5681, 0.3398], ["H", "2i", 0.213, 0.1805, 0.5163], ["H", "2i", 0.2975, 0.5913, 0.5626], ["H", "2i", 0.3056, -0.0017, 0.3908], ["H", "2i", 0.3145, 0.3812, 0.2198], ["C", "2i", 0.3932, 0.6966, 0.6264], ["C", "2i", 0.4092, 0.096, 0.456], ["C", "2i", 0.416, 0.4822, 0.2838], ["C", "2i", 0.4157, 0.3063, 0.8027], ["O", "2i", 0.0502, 0.738, 0.9161], ["O", "2i", 0.149, 0.2553, 0.7877], ["O", "2i", 0.4654, 0.8295, 0.1016]], "relaxed_in": "r²SCAN+rVV10", "starting_structure": "a measured one from the Crystallography Open Database", "slab": {"atoms": 108, "thickness_A": 20.2, "surface_cell": {"a": 4.36, "b": 10.93, "gamma": 96.4}}}, "values": {"surface_energy_J_per_m2": 1.01, "ionisation_energy_eV": 7.11, "electron_affinity_eV": 4.39, "ionisation_energy_hse06_eV": 8.21, "electron_affinity_hse06_eV": 3.76, "work_function_eV": 4.55, "gap_at_face_eV": 0.0, "tensile_surface_stress_averaged_over_directions_N_per_m": 0.0, "outer_atoms_move_out_from_slab_middle_A": {"H": 0.0}}, "ground_state": {"method": "r²SCAN+rVV10", "program": "dft", "energy_above_hull_meV_per_atom": 107, "magnetic_order": "none"}, "notes_on_the_results": {"notes": ["Relaxing forms new H–C bonds of 1.08 Å in place of severed ones.", "It moves H atoms by up to 1.1 Å, so the values are of a face that has rearranged, and may no longer end as it was cut.", "The face has states of its own at the Fermi level. Moments or a larger reconstruction could open a gap and lower the energy.", "The band edges in HSE06 rest on its gap for the crystal, of 4.46 eV. Spin–orbit coupling, which is left out, may narrow this gap, as it does those of UO₃'s forms by 0.4 to 1.0 eV (Wei et al., 2025). Without it, HSE06's gaps for four of those are 0.3 to 1.3 eV wider than the measured ones. A uranyl group also absorbs light from about 2.5 eV (Skrodzki et al., 2018, Sci. Rep. 8, 11629), by an excitation within the group, which a band gap leaves out.", "HSE06 was run on a mesh that is coarse for a slab with no gap, so its band edges are less sure.", "The values leave out spin–orbit coupling, which takes the crystal's gap from 2.72 to 2.41 eV, and can move both band edges.", "The remaining notes are on the crystal's structure and ground state.", "Its volume ends 6% smaller than in the measured structure from which it began. The calculation leaves out thermal and zero-point expansion."]}, "run_times": {"this_property": ["The learned potential PET-OMat, first guess at the structure, which DFT may not use (27 atoms): 12 s on 4 vCPUs (AMD EPYC).", "The learned potential PET-OMat, screening and relaxations of candidate slabs, 5 runs: from 3.9 min (at most 128 atoms, 1 face) to 26 min (at most 128 atoms, 15 faces) on 16 vCPUs, summing to 51 min.", "r²SCAN+rVV10 relaxation in a fixed cell, 7 runs (cell with vacuum): from 28 s (108 atoms, 9 k-points, 7 steps) to 2.4 min (108 atoms, 36 k-points, 6 steps) on 16 vCPUs, summing to 9.6 min.", "r²SCAN+rVV10 single point, 12 runs: from 9 s (27 atoms, 56 k-points) to 1.9 min (108 atoms, 65 k-points, cell with vacuum) on 16 vCPUs, summing to 8.8 min.", "r²SCAN+rVV10 single point with band energies, 4 runs: from 5 s (27 atoms, 32 k-points, bands at 1 k-point) to 84 s (108 atoms, 12 k-points, bands at 20 k-points, cell with vacuum) on 16 vCPUs, summing to 2.3 min.", "HSE06 single point with band energies (27 atoms, 50 k-points, bands at 6 k-points): 2.5 min on 16 vCPUs (AMD EPYC).", "HSE06 single point, 3 runs (cell with vacuum): from 7.8 min (54 atoms, 4 k-points) to 27 min (81 atoms, 10 k-points) on 16 vCPUs, summing to 60 min.", "Together these used 36 vCPU-hours.", "These runs were for 3 cuts of its faces together."]}}